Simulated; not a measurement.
{"formula": "CaAl2Se2S2", "space_group": "Cccm", "property": "Raman spectrum", "method": {"name": "harmonic modes at Γ, from force constants, Born charges and Raman tensors by perturbation theory in r²SCAN, with Placzek's formula for a powder's areas at 532 nm and 300 K, off resonance", "program": "The DFT code, with our own scripts for the modes, their symmetries and their areas", "known_error": "In our tests on 40 insulators, half of 110 measured Raman lines were met within 1.4%, and nine in ten within 7%; the line of largest area was the one that is measured strongest in 8 of 10 crystals (whose spectra we took from memory), and no efficiency was set against a measured one."}, "notes": ["Strongest means of largest area. Widths aren't calculated, and a narrow line may stand taller.", "Only a few kinds of bond are examined in naming a mode's motion, so it may also stretch others.", "The remaining notes are on the crystal's structure and ground state.", "The gap in r²SCAN is typically 20 to 30% too narrow, by our tests."], "structure": {"cell": {"a": 6.097, "b": 10.327, "c": 10.559}, "sites": [["Ca", "4a", 0, 0, 0.25], ["Al", "8l", 0.0075, 0.2639, 0], ["Se", "8k", 0.25, 0.25, 0.3289], ["S", "8l", 0.227, 0.0849, 0]], "relaxed_in": "r²SCAN", "starting_structure": "a calculated one, made by putting other elements into a structure from the Materials Project or the Crystallography Open Database and relaxing it with the learned potential PET-OMat"}, "values": {"lines_allowed_by_symmetry": 21, "strongest_line_cm-1": 322, "strongest_line_percent_of_area": 39, "strongest_line_efficiency_1e-9_per_cm_per_sr": 590, "total_efficiency_1e-9_per_cm_per_sr": 1500, "lines": [{"frequency_cm-1": 65, "symmetry": "B2g", "area_percent_of_strongest": "<1", "kinetic_energy_and_motion": "Se 74%, Ca 18%"}, {"frequency_cm-1": 74, "symmetry": "B3g", "area_percent_of_strongest": "<1", "kinetic_energy_and_motion": "Ca 54%, Se 45%"}, {"frequency_cm-1": 88, "symmetry": "B3g", "area_percent_of_strongest": "<1", "kinetic_energy_and_motion": "Se 64%, Ca 26%"}, {"frequency_cm-1": 126, "symmetry": "B3g", "area_percent_of_strongest": "<1", "kinetic_energy_and_motion": "Se 67%, Ca 19%"}, {"frequency_cm-1": 131, "symmetry": "B2g", "area_percent_of_strongest": 24, "kinetic_energy_and_motion": "Se 66%, Al 17%, Ca 16%"}, {"frequency_cm-1": 143, "symmetry": "B2g", "area_percent_of_strongest": 5, "kinetic_energy_and_motion": "S 78%, Ca 20%"}, {"frequency_cm-1": 145, "symmetry": "B3g", "area_percent_of_strongest": 3, "kinetic_energy_and_motion": "S 93%"}, {"frequency_cm-1": 154, "symmetry": "B1g", "area_percent_of_strongest": "<1", "kinetic_energy_and_motion": "Ca 92%"}, {"frequency_cm-1": 160, "symmetry": "B2g", "area_percent_of_strongest": 4, "kinetic_energy_and_motion": "Ca 46%, Se 35%, S 16%"}, {"frequency_cm-1": 175, "symmetry": "B1g", "area_percent_of_strongest": 6, "kinetic_energy_and_motion": "S 47%, Al 47%"}, {"frequency_cm-1": 179, "symmetry": "Ag", "area_percent_of_strongest": "<1", "kinetic_energy_and_motion": "Al 51%, S 49%"}, {"frequency_cm-1": 194, "symmetry": "B1g", "area_percent_of_strongest": "<1", "kinetic_energy_and_motion": "Se 88%"}, {"frequency_cm-1": 199, "symmetry": "Ag", "area_percent_of_strongest": 51, "kinetic_energy_and_motion": "Se 89%"}, {"frequency_cm-1": 300, "symmetry": "B3g", "area_percent_of_strongest": "<1", "kinetic_energy_and_motion": "Al 82%, Se 18%; stretches Al–Se"}, {"frequency_cm-1": 303, "symmetry": "B2g", "area_percent_of_strongest": 29, "kinetic_energy_and_motion": "Al 77%, Se 23%; stretches Al–Se"}, {"frequency_cm-1": 322, "symmetry": "Ag", "area_percent_of_strongest": 100, "kinetic_energy_and_motion": "S 68%, Al 24%"}, {"frequency_cm-1": 330, "symmetry": "B1g", "area_percent_of_strongest": "<1", "kinetic_energy_and_motion": "S 74%, Al 19%"}, {"frequency_cm-1": 369, "symmetry": "Ag", "area_percent_of_strongest": 2, "kinetic_energy_and_motion": "Al 50%, S 50%; stretches Al–S"}, {"frequency_cm-1": 370, "symmetry": "B1g", "area_percent_of_strongest": 12, "kinetic_energy_and_motion": "S 50%, Al 49%; stretches Al–S"}, {"frequency_cm-1": 481, "symmetry": "Ag", "area_percent_of_strongest": 15, "kinetic_energy_and_motion": "Al 67%, S 30%; stretches Al–S and Al–Se"}, {"frequency_cm-1": 487, "symmetry": "B1g", "area_percent_of_strongest": 3, "kinetic_energy_and_motion": "Al 73%, S 24%; stretches Al–S and Al–Se"}], "optical_modes_by_where_symmetry_allows_them": {"Raman": "5Ag + 6B1g + 5B2g + 5B3g", "infrared": "3B1u + 6B2u + 6B3u", "neither Raman nor infrared": "3Au"}, "mean_electronic_permittivity": 4.89}, "ground_state": {"method": "r²SCAN", "program": "dft", "energy_above_hull_meV_per_atom": 15, "magnetic_order": "none"}, "notes_on_the_results": {"notes": ["In the vibration at 322 cm⁻¹, with the largest move of an atom taken as 0.1 Å, the first-order changes of length include +0.02 to +0.05 Å for Al–S (2.25 to 2.28 Å long, and changing most at 2.28), +0.06 Å for Al–Se (2.40 Å long) and −0.03 Å for Ca–S (3.11 Å long).", "A separate calculation of its harmonic spectrum, by frozen waves, found no imaginary mode at its own wavevectors."]}, "run_times": {"this_property": ["r²SCAN DFPT Γ-point phonons, permittivity and Born charges with their ground state (14 atoms, 32 k-points, further k-points of its own for the field's response): 36 s on 16 vCPUs (Intel Xeon).", "r²SCAN DFPT Raman tensors and χ⁽²⁾ with their ground state (14 atoms, 18 k-points, 48-point k-mesh for the density and further k-points of its own for the field's response): 5.3 min on 16 vCPUs (Intel Xeon).", "Together these used 95 vCPU-minutes."]}}